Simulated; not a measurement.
{"formula": "Y2Rh5Zn2Sn", "space_group": "P4/mbm", "property": "electric field gradients and quadrupole couplings", "method": {"name": "r²SCAN", "program": "dft", "known_error": "In our tests on 74 crystals, 83 quadrupole couplings of various elements lay typically 10% from the measured ones, and within 25% four times in five, though small ones can be far off."}, "notes": ["The gradients are for atoms at rest. Vzz is the tensor's principal value of largest size. A coupling is the size of eQVzz/h, for the isotope's tabulated quadrupole moment Q (Stone, IAEA, INDC(NDS)-0833, 2021). A site's number counts its element's sites in the structure's order.", "Spin–orbit coupling is left out, which can move the gradients at and beside Sn. In our tests it moved some heavy elements' by next to nothing, and Bi's in Bi₂Se₃ by over half."], "caution": "Some of these results are doubtful; see the notes after them.", "structure": {"cell": {"a": 9.634, "c": 3.621}, "sites": [["Y", "4g", 0.174, 0.674, 0], ["Rh", "2c", 0, 0.5, 0.5], ["Rh", "8j", 0.0682, 0.2059, 0.5], ["Zn", "4g", 0.3765, 0.8765, 0], ["Sn", "2a", 0, 0, 0]], "relaxed_in": "r²SCAN", "starting_structure": "a calculated one from the Alexandria database"}, "values": {"sites": {"Y": {"Vzz_1e21_V_per_m2": -4.68, "asymmetry": 0.2}, "Rh1": {"Vzz_1e21_V_per_m2": -10.3, "asymmetry": 0.06}, "Rh2": {"Vzz_1e21_V_per_m2": -4.81, "asymmetry": 0.74}, "Zn": {"Vzz_1e21_V_per_m2": -4.68, "asymmetry": 0.27, "Vzz_axis": "along c", "isotope": "67Zn", "quadrupole_coupling_size_MHz": 13.8, "highest_NQR_line_MHz": 4.08}, "Sn": {"Vzz_1e21_V_per_m2": 1.42, "asymmetry": 0.0}}}, "ground_state": {"method": "r²SCAN", "program": "dft", "energy_above_hull_meV_per_atom": 0, "magnetic_order": "none"}, "notes_on_the_results": {"notes": ["At Y, Rh1, Rh2 and Sn, a coarser mesh of k-points may change the gradient by up to a quarter, or by 0.04 × 10²¹ V/m² where it is small."]}, "run_times": {"this_property": ["r²SCAN single point with electric field gradients, 2 runs (20 atoms): 25 s (252 k-points) and 49 s (550 k-points) on 16 vCPUs (Intel Xeon)."]}}